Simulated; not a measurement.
{"formula": "YbFe4P12", "space_group": "Im-3", "property": "electric field gradients and quadrupole couplings", "method": {"name": "r²SCAN", "program": "dft", "known_error": "In our tests on 74 crystals, none a known magnet or with a U, 83 quadrupole couplings lay typically 10% from the measured ones, but small ones can be far off, and in four salts with nearly degenerate d orbitals Fe's Mössbauer splittings were mostly 1.6 to 3 times too large."}, "notes": ["The gradients are for atoms at rest. Vzz is the tensor's principal value of largest size.", "Spin–orbit coupling is left out, which can move the gradients at and beside Yb. In our tests it moved some heavy elements' by next to nothing, and Bi's in Bi₂Se₃ by over half.", "The gradients are those of the magnetic state, whose order, uneven filling of the orbitals or slight distortion can give a site a gradient or an asymmetry that the structure's symmetry forbids. Where it makes a site's atoms differ, the largest is given.", "The remaining notes are on the crystal's structure and ground state.", "r²SCAN binds trivalent Yb too weakly, by about 0.6 eV for each Yb atom beyond its usual error, and divalent YbCl₂ by 0.4, in our tests against measurement. It also puts Yb's filled 4f levels too high, which narrows the gap of a compound of divalent Yb or closes it. r²SCAN puts the magnetic metals Cr, Fe and Co too low in energy beside many of their compounds, so one that has been made can seem unstable, most of all where that element is among its competing phases."], "caution": "Some of these results are doubtful; see the notes after them.", "values": {"sites": {"Yb": {"Vzz_1e21_V_per_m2": 0.0}, "Fe": {"Vzz_1e21_V_per_m2": 4.6, "asymmetry": 0.0, "Vzz_axis": "along ⟨111⟩"}, "P": {"Vzz_1e21_V_per_m2": -5.5, "asymmetry": 0.67}}}, "structure": {"cell": {"a": 7.761}, "sites": [["Yb", "2a", 0, 0, 0], ["Fe", "8c", 0.25, 0.25, 0.25], ["P", "24g", 0, 0.149, 0.3518]], "relaxed_in": "r²SCAN", "starting_structure": "a calculated one from the Materials Project"}, "ground_state": {"method": "r²SCAN", "program": "dft", "energy_above_hull_meV_per_atom": 3, "magnetic_order": "ferromagnetic"}, "notes_on_the_results": {"notes": ["Among the atoms of Fe, Vzz lies along 4 different directions.", "By Löwdin's projections, Fe's d orbitals hold 7.08 electrons, and dxy + dx²−y² − (dxz + dyz)/2 − dz² is +0.06, with z along the axis of Vzz. These counts move charge from anions to cations, so they compare only between sites with like neighbours, and to about 0.03 electron. A positive imbalance makes Vzz more positive, but uneven p orbitals, which aren't counted, often outweigh it.", "At P, a coarser mesh of k-points may change the gradient by up to a quarter, or by 0.04 × 10²¹ V/m² where it is small.", "The remaining notes are on the crystal's structure and ground state.", "DFT often gives a metal weak moments that the real one lacks, so this one's may not be real."]}, "run_times": {"this_property": ["r²SCAN single point with electric field gradients, 2 runs (17 atoms, spin-polarised): 61 s (8×8×8 k-mesh) and 64 s (864 k-points) on 16 vCPUs (AMD EPYC).", "r²SCAN single point (17 atoms, 8×8×8 k-mesh, spin-polarised): 68 s on 16 vCPUs (AMD EPYC).", "Together these used 51 vCPU-minutes."]}}